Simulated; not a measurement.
{"formula": "Tl2MgVF6", "space_group": "Fm-3m", "property": "relaxed structure and formation energy", "method": {"name": "r²SCAN+U (U = 1 eV on V)", "program": "our DFT code", "known_error": "On oxides and halides with a U in our tests, it missed measured formation enthalpies by 0.03 eV per atom and volumes by 1% on average. Its competing phases and elements may have used any of our builds. Put on one zero, their energies agreed within 0.13 meV per atom in nine of ten, but about one magnetic run in fifty ended in another state."}, "notes": ["A learned potential took the relaxation's first steps, and DFT finished it. No distortion of lower symmetry was looked for, except any that an order of spins or orbitals brings, so the crystal may be unstable against one.", "The values with spin–orbit coupling rest on a further run, with no atom moved and the spins started along c. All the others leave it out. In our tests on six compounds, our DFT code and VASP differed by 0.01 eV per atom on average in the coupling's effect on the formation energy.", "The hull is built from a list of measured and predicted phases of these elements, in the same method. Most of those were relaxed by a learned potential and then loosely by DFT, which in a few left the potential's cell as it was.", "The energies of the metals with a U, and of O₂, F₂ and Cl₂, each have a shift that is fitted to measured formation enthalpies.", "In our tests on fluorides of Cr and Co, the method favoured the metal's higher valence by about 0.2 eV per metal atom, which bears on the energy above the hull.", "The formation energy is relative to hcp Tl, hcp Mg, V's fitted energy and F₂'s fitted energy.", "Our list of phases has no other structure of this formula, so none was compared.", "In our tests on five chlorides and bromides, the gap in r²SCAN with a U was up to 1.5 eV too narrow. We have tested no fluoride, whose gap may be several eV too narrow.", "With spin–orbit coupling a gap in r²SCAN+U is usually too narrow, so it needn't be nearer the real one than the gap without.", "r²SCAN+U can choose the wrong magnetic order, or give one to a crystal that really has none."], "caution": "Some of these results are doubtful; see the notes after them.", "values": {"formation_energy_eV_per_atom": -2.85, "energy_above_hull_meV_per_atom": 3, "band_gap_eV": 1.9, "gap_is_direct": true, "least_direct_gap_eV": 1.9, "density_g_per_cm3": 7.04, "volume_Å3_per_atom": 14.11, "magnetic_order": "ferromagnetic", "kind_of_order_is_decided_in_this_method": false, "net_moment_μB_per_formula_unit": 3.0, "formation_energy_with_spin_orbit_eV_per_atom": -2.81, "band_gap_with_spin_orbit_eV": 1.68, "dimensions_of_bonding": 3, "is_polar": false, "nearest_neighbours_Å": {"Mg–F": 2.02, "V–F": 2.12, "Tl–F": 2.92}, "neighbours": {"Tl": "12 F at 2.92 Å [TlF₁₂ cuboctahedron]", "Mg": "6 F at 2.02 Å [MgF₆ octahedron]", "V": "6 F at 2.12 Å [VF₆ octahedron]", "F": "1 Mg at 2.02 Å, 1 V at 2.12 Å and 4 Tl at 2.92 Å"}, "shortest_distances_of_other_pairs_Å": {"Tl–Mg": 3.58, "Tl–V": 3.58}, "lowest_mixture_of_other_formulas": [{"formula": "Tl2VF5", "space_group": "C2/c", "share_of_atoms": 0.4, "formation_energy_eV_per_atom": -2.614, "structure_is_from": "Alexandria"}, {"formula": "MgF2", "space_group": "P4_2/mnm", "share_of_atoms": 0.3, "formation_energy_eV_per_atom": -3.849, "structure_is_from": "the Materials Project"}, {"formula": "TlVF3", "space_group": "Pm-3m", "share_of_atoms": 0.25, "formation_energy_eV_per_atom": -2.61, "structure_is_by_analogy": true}, {"formula": "Tl", "share_of_atoms": 0.05}], "energy_above_that_mixture_meV_per_atom": 3}, "structure": {"cell": {"a": 8.264}, "sites": [["Tl", "8c", 0.25, 0.25, 0.25], ["Mg", "4a", 0, 0, 0], ["V", "4b", 0.5, 0.5, 0.5], ["F", "24e", 0.244, 0, 0]], "relaxed_in": "r²SCAN+U (U = 1 eV on V)", "before_relaxation": {"source": "a calculated one from the Alexandria database", "space_group": "Fm-3m", "cell": {"a": 8.41}, "sites": [["Tl", "8c", 0.25, 0.25, 0.25], ["Mg", "4a", 0, 0, 0], ["V", "4b", 0.5, 0.5, 0.5], ["F", "24e", 0.2436, 0, 0]]}}, "notes_on_the_results": {"notes": ["The lowest orders that were compared lie within 1 meV per magnetic atom of each other, so in this method the crystal would order only below about 10 K, if at all, unless other pairs of spins couple more strongly.", "Through its 12 F, Tl shares faces with 6 Tl, 4 Mg and 4 V, and corners with 12 Tl. Through its 6 F, Mg shares faces with 8 Tl, and corners with 6 V. Through its 6 F, V shares faces with 8 Tl, and corners with 6 Mg.", "The magnetic order is undecided, since the lowest states are too close to rank with confidence.", "The gap depends on the order: in r²SCAN+U and on the same k-points, another state, with opposed spins and no net moment, has a gap that is 0.07 eV wider.", "Occupations of the d shells' natural orbitals, out of 1 for each spin, with U = 1 eV on V: V, majority 0.99 × 3, 0.10 × 2 and minority 0.09 × 2, 0.03 × 3.", "The band gap is direct, at X. Both edges of the gap belong to the majority spin."]}, "run_times": {"relaxation_and_ground_state": ["The learned potential PET-OMat, first guess at the structure, which DFT may not use (10 atoms): 6 s on 4 vCPUs (Intel Xeon).", "Our DFT code, r²SCAN+U single point, 4 runs (spin-polarised): from 5 s (10 atoms, 4×4×4 k-mesh, light settings) to 25 s (20 atoms, 32 k-points, light settings) on 4 vCPUs (Intel Xeon), summing to 62 s.", "Our DFT code, r²SCAN+U relaxation (10 atoms, 4×4×4 k-mesh, spin-polarised, 6 steps): 36 s on 4 vCPUs (Intel Xeon).", "Our DFT code, r²SCAN+U relaxation, 3 runs (spin-polarised, 2 steps): from 11 s (10 atoms, 7×7×7 k-mesh) to 38 s (20 atoms, 256 k-points) on 16 vCPUs (Intel Xeon), summing to 62 s.", "Our DFT code, r²SCAN+U single point (10 atoms, 4×4×4 k-mesh, light settings): 7 s on 4 vCPUs (Intel Xeon).", "Our DFT code, r²SCAN+U single point with band energies, 4 runs (10 atoms, spin-polarised): from 19 s (8×8×8 k-mesh, bands at 12 k-points) to 31 s (8×8×8 k-mesh, bands at 32 k-points) on 4 vCPUs (Intel Xeon), summing to 1.7 min.", "Our DFT code, r²SCAN+U+SOC single point with band energies (10 atoms, 4×4×4 k-mesh, bands at 8 k-points): 27 s on 4 vCPUs (Intel Xeon).", "Our DFT code, r²SCAN+U+SOC single point with band energies (10 atoms, 4×4×4 k-mesh, with a search for the band edges over many further k-points): 10 s on 16 vCPUs (Intel Xeon).", "Together these used 35 vCPU-minutes."]}}